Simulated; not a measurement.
{"formula": "ScHf3Zr2N6", "space_group": "C2/m", "property": "Bader charges", "method": {"name": "r²SCAN, with Bader's analysis of the density", "program": "our DFT code", "known_error": "In our tests on over 100 crystals, our DFT code's and VASP's mean charges of an element differed by 0.01 e in the median, and by about 0.3 e at most, in perchlorates, where our DFT code's match a calculation with all the electrons."}, "notes": ["A Bader charge is not an oxidation state: in a salt it's usually smaller, and in an alloy it also counts how the atoms share the space.", "Our own script averages the atoms' charges, and gives any maximum of the density on a bond between two like atoms of a non-metal or metalloid to those atoms.", "Electrons between the atoms, as in an electride, count as an atom's unless the density has a maximum there.", "The values leave out spin–orbit coupling."], "values": {"mean_charges_e": {"Sc": 1.77, "Hf": 2.13, "Zr": 1.88, "N": -1.99}, "mean_basin_volumes_Å3": {"Sc": 8.9, "Hf": 10.9, "Zr": 11.8, "N": 12.6}}, "structure": {"cell": {"a": 14.005, "b": 3.208, "c": 6.434, "beta": 103.42}, "sites": [["Sc", "2a", 0, 0, 0], ["Hf", "2c", 0, 0, 0.5], ["Hf", "4i", 0.3331, 0, 0.1661], ["Zr", "4i", 0.3313, 0, 0.6645], ["N", "4i", 0.1617, 0, 0.5893], ["N", "4i", 0.1659, 0, 0.0758], ["N", "4i", 0.4985, 0, 0.2519]], "relaxed_in": "r²SCAN", "starting_structure": "a calculated one from the Alexandria database"}, "ground_state": {"method": "r²SCAN", "program": "our DFT code", "energy_above_hull_meV_per_atom": 31, "magnetic_order": "none"}, "run_times": {"this_property": ["Our DFT code, r²SCAN single point with Bader charges (12 atoms, 600 k-points): 17 s on 16 vCPUs (AMD EPYC)."]}}